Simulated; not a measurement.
{"formula": "Eu2(CO3)3", "space_group": "C2", "property": "magnetic ground state among collinear orders", "method": {"name": "r²SCAN", "program": "dft", "known_error": "On compounds whose moments are Eu's in our tests, it told rightly whether a magnet has a net moment or is an antiferromagnet in 40 of 65, gave a net moment to 25 of the 51 antiferromagnets, and gave moments to all 6 that have no magnetic order. Its competing phases and elements may have used any of our builds. Put on one zero, their energies agreed within 0.13 meV per atom in nine of ten, but about one magnetic run in fifty ended in another state."}, "notes": ["The moments are spins alone, and a site's is that within a sphere whose radius is about 0.4 of its atom's shortest bond.", "A label such as Eu2 counts that element's sites, in the structure's order.", "r²SCAN puts Eu's filled 4f levels too high, which narrows the gap of a compound of divalent Eu or closes it, and its volume can be 5% too small. It also binds trivalent Eu too weakly, by about 0.6 eV for each Eu atom beyond its usual error, in our test against measurement.", "Beside the open 4f shell of trivalent Ce, Eu or Yb, the gap in r²SCAN usually opens at the 4f levels, and was 4 to 8 times too narrow in our tests on five oxides."], "caution": "Some of these results are doubtful; see the notes after them.", "structure": {"cell": {"a": 13.096, "b": 9.282, "c": 9.263, "beta": 134.79}, "sites": [["Eu", "4c", 0.0273, 0, 0.2516], ["Eu", "4c", 0.0273, 0.4476, 0.3047], ["C", "2a", 0, 0.3088, 0], ["C", "2b", 0, 0.1419, 0.5], ["C", "4c", 0.1658, 0.7244, 0.4057], ["C", "4c", 0.2492, 0.4778, 0.8331], ["O", "2a", 0, 0.4472, 0], ["O", "2b", 0, 0.0027, 0.5], ["O", "4c", 0.0073, 0.2423, 0.1275], ["O", "4c", 0.0135, 0.2079, 0.6334], ["O", "4c", 0.0277, 0.7266, 0.2766], ["O", "4c", 0.129, 0.9714, 0.1095], ["O", "4c", 0.1309, 0.4861, 0.646], ["O", "4c", 0.2308, 0.604, 0.4606], ["O", "4c", 0.2329, 0.8445, 0.4751], ["O", "4c", 0.2466, 0.4764, 0.9693]], "relaxed_in": "r²SCAN", "starting_structure": "a guess, made by putting other elements into another crystal's structure, and relaxing or resizing it with learned potentials"}, "values": {"magnetic_order": "ferromagnetic", "kind_of_order_is_decided_in_this_method": false, "net_moment_μB_per_formula_unit": 12.0, "magnetisation_T": 0.7, "site_moments_μB": {"Eu2": 6.01, "Eu1": 6.02, "O1": -0.03, "O3": -0.03, "O9": -0.04}, "list_of_orders_from_another_structure_or_filling": [{"order": "spins opposed in 1/6 of the Eu–Eu pairs at 4.23 Å and half at 5.09 Å", "energy_meV_per_magnetic_atom": -24}, {"order": "spins opposed in 5/6 of the Eu–Eu pairs at 4.23 Å and half at 5.09 Å", "energy_meV_per_magnetic_atom": -23}, {"order": "spins opposed in half of the Eu–Eu pairs at 4.23 Å and 1/6 at 5.09 Å", "energy_meV_per_magnetic_atom": -22}, {"order": "spins opposed in 1/3 of the Eu–Eu pairs at 4.23 Å and 1/3 at 5.09 Å", "energy_meV_per_magnetic_atom": -21}, {"order": "parallel spins", "energy_meV_per_magnetic_atom": 0}, {"order": "spins opposed in all of the Eu–Eu pairs at 4.23 Å and all at 5.09 Å", "energy_meV_per_magnetic_atom": 163}]}, "ground_state": {"method": "r²SCAN", "program": "dft", "energy_above_hull_meV_per_atom": 0}, "notes_on_the_results": {"notes": ["By their coarse meshes of k-points, the list's energies can be several meV off.", "The crystal's relaxation began in space group I2_13 with 28 atoms in the primitive cell, and didn't keep that symmetry.", "Its Eu has a moment of about 6 μB, which marks it as trivalent, or nearly so. The real trivalent ion has no moment in its ground state, since its orbital moment, which is left out here, cancels its spin. r²SCAN also puts its one empty majority-spin 4f level at or just above the Fermi level, which closes any real gap or makes it far too narrow.", "The magnetic order is undecided, since an order that lay near or below parallel spins in rougher runs has no final run on this structure. The values are for the lowest that has one. The pairs that O bridges at over 140° are Eu–O–Eu at 5.13 to 5.18 Å (179 to 180°).", "This is the lowest state found from nine collinear starts. The list's distances and energies, per Eu, are from rougher runs with fewer k-points, on the structure to which parallel spins first relaxed. With the two compared states relaxed and with the full k-points, the best other state lies 2.7 meV per Eu higher. The list leaves out further states, from −20 up.", "Parallel spins gain 44 meV per Eu by a distortion that changes the crystal's symmetry, to which an opposed order led. Much of that gain may come from another filling of the f orbitals, and not from the atoms' moves.", "Another order, which lay 21 meV per Eu below parallel spins in the rougher runs, has no final run on this state's structure. So their lead may be smaller.", "The list is from before parallel spins gained 44 meV per Eu, so its differences hold much of that gain, and aren't couplings of the spins."]}}